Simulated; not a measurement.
{"formula": "Rb3Pu2Br8", "space_group": "C2/m", "property": "Bader charges", "method": {"name": "r²SCAN+U (U = 1 eV on Pu), with Bader's analysis of the density", "program": "our DFT code", "known_error": "In our tests on over 100 crystals, our DFT code's and VASP's mean charges of an element differed by 0.01 e in the median, and by about 0.3 e at most, in perchlorates, where our DFT code's match a calculation with all the electrons."}, "notes": ["A Bader charge is not an oxidation state: in a salt it's usually smaller, and in an alloy it also counts how the atoms share the space.", "Our own script averages the atoms' charges, and gives any maximum of the density on a bond between two like atoms of a non-metal or metalloid to those atoms.", "Electrons between the atoms, as in an electride, count as an atom's unless the density has a maximum there.", "The values leave out spin–orbit coupling.", "The remaining notes are on the crystal's structure and ground state.", "In our tests, r²SCAN+U put plutonium's dihalides, Pu₂Cl₅ and Pu₂Br₅ 40 to 110 meV per atom below mixtures of the metal and the trihalide. That is doubtful, since a study of the phase diagram of Pu and PuCl₃ found no lower chloride (Los Alamos report LADC-5728).", "The ground state's moments on plutonium are the spins alone, without the orbital moments that spin–orbit coupling brings. The real moments on plutonium, and their order, may be quite different, and in many such metals they vanish.", "r²SCAN+U can choose the wrong magnetic order, or give one to a crystal that really has none."], "caution": "The crystal's structure or ground state is in some doubt; see the notes after the results.", "structure": {"cell": {"a": 16.796, "b": 9.114, "c": 7.904, "beta": 107.47}, "sites": [["Rb", "2a", 0, 0, 0], ["Rb", "4h", 0, 0.2634, 0.5], ["Pu", "4i", 0.2518, 0, 0.5233], ["Br", "4i", 0.1287, 0, 0.725], ["Br", "4i", 0.354, 0, 0.2881], ["Br", "8j", 0.1498, 0.2376, 0.2885]], "relaxed_in": "r²SCAN+U (U = 1 eV on Pu)", "starting_structure": "a calculated one from the Alexandria database"}, "values": {"mean_charges_e": {"Rb": 0.85, "Pu": 1.76, "Br": -0.76}, "mean_basin_volumes_Å3": {"Rb": 29.2, "Pu": 24.1, "Br": 43.8}}, "ground_state": {"method": "r²SCAN+U", "program": "our DFT code", "energy_above_hull_meV_per_atom": 60, "magnetic_order": "ferromagnetic", "kind_of_order_is_decided_in_this_method": false}, "notes_on_the_results": {"notes": ["The basins leave out 16% of the cell, where the density is under 0.001 electrons per bohr³.", "The remaining notes are on the crystal's structure and ground state.", "The lowest calculated mixture of competing phases rests on the fitted energy of Pu, with which that metal's compounds can be off by 1 eV for each of its atoms. Alloys and other metal-rich compounds of Pu are left out in r²SCAN+U, and one of them might lower the mixture.", "The magnetic order is undecided, since the lowest states are too close to rank with confidence.", "The crystal comes out as a metal with its U, which suits insulators: a U favours moments, and an order of charges or orbitals that would open a gap can be missed."]}, "run_times": {"this_property": ["Our DFT code, r²SCAN+U single point with Bader charges (13 atoms, 216 k-points, spin-polarised): 2.8 min on 16 vCPUs (Intel Xeon)."]}}